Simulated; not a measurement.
{"formula": "Tl3Pu2TiTe6", "space_group": "C2/m", "property": "Bader charges", "method": {"name": "r²SCAN+rVV10, with Bader's analysis of the density", "program": "our DFT code", "known_error": "In our tests on over 100 crystals, our DFT code's and VASP's mean charges of an element differed by 0.01 e in the median, and by about 0.3 e at most, in perchlorates, where our DFT code's match a calculation with all the electrons."}, "notes": ["A Bader charge is not an oxidation state: in a salt it's usually smaller, and in an alloy it also counts how the atoms share the space.", "Our own script averages the atoms' charges, and gives any maximum of the density on a bond between two like atoms of a non-metal or metalloid to those atoms.", "The values leave out spin–orbit coupling.", "The remaining notes are on the crystal's structure and ground state.", "A partly filled 5f shell has several states in r²SCAN, and a calculation can end in one that is up to 0.1 eV per atom above the lowest, with another gap and another ranking of the magnetic orders.", "r²SCAN+rVV10 can choose the wrong magnetic order, or give one to a crystal that really has none."], "caution": "The crystal's structure or ground state is in some doubt; see the notes after the results.", "structure": {"cell": {"a": 7.581, "b": 13.209, "c": 8.398, "beta": 107.92}, "sites": [["Tl", "2a", 0, 0, 0], ["Tl", "4g", 0, 0.3231, 0], ["Pu", "4h", 0, 0.1634, 0.5], ["Ti", "2d", 0, 0.5, 0.5], ["Te", "4i", 0.264, 0, 0.7204], ["Te", "8j", 0.2228, 0.3454, 0.7074]], "relaxed_in": "r²SCAN+rVV10", "starting_structure": "a calculated one from the Alexandria database"}, "values": {"mean_charges_e": {"Tl": 0.48, "Pu": 1.56, "Ti": 1.47, "Te": -1.0}, "mean_basin_volumes_Å3": {"Tl": 31.9, "Pu": 23.4, "Ti": 12.7, "Te": 40.8}}, "ground_state": {"method": "r²SCAN+rVV10", "program": "our DFT code", "energy_above_hull_meV_per_atom": 23, "magnetic_order": "ferromagnetic"}, "notes_on_the_results": {"notes": ["The remaining notes are on the crystal's structure and ground state.", "The ground state's moments on plutonium are the spins alone, without the orbital moments that spin–orbit coupling brings. The real moments on plutonium, and their order, may be quite different, or they may vanish.", "Calculated moments can open a gap as narrow as this crystal's in one that is really a metal, as r²SCAN's do in TaSe₂, though a real gap may also be wider."]}, "run_times": {"this_property": ["Our DFT code, r²SCAN+rVV10 single point with Bader charges (12 atoms, 144 k-points, spin-polarised): 5.6 min on 16 vCPUs (Intel Xeon)."]}}